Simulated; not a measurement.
{"formula": "Tb2CuGe4O12", "space_group": "P-1", "property": "surface energy and band edges", "of": {"face": "(1 1 0)", "termination": "O, with GeO at 0.27 Å, O at 0.58 Å and O at 0.76 Å beneath it as cut"}, "method": {"name": "r²SCAN on a slab, with HSE06 for the band edges that are marked so", "program": "our DFT code", "known_error": "Magnets with a gap are untested, and on ten faces of other crystals ionisation energies were on average 0.8 eV too low in r²SCAN and 0.4 eV off in HSE06, and up to 1.7 and 1.1 too low."}, "notes": ["The slab was started in the crystal's magnetic order, and no other was tried at the face.", "The band edges are the crystal's own, and leave out the face's states in the gap.", "The moments are sizes, for each element's outermost atoms, however deep those lie. Each is within a sphere whose radius is about 0.4 of its atom's shortest bond, so a change in that bond at the face changes the value by that alone.", "The slab's atoms weren't shaken in DFT, so any distortion that orders the orbitals at the face may have been missed. In our tests with a U on six faces whose ions have a choice of orbitals, shaking lowered two surface energies, by 12 and 23%.", "The band edges leave out the 4f levels of Tb, which may really lie in the gap and set the ionisation energy or the affinity.", "The slab is bare and stoichiometric. A learned potential (PET-OMat) chose its cut and starting positions, from which r²SCAN relaxed it, with its middle held. A reconstruction may have been missed.", "The remaining notes are on the crystal's structure and ground state.", "Tb is calculated as trivalent, with its 4f electrons held in the core, so their moment and levels are left out. Its PAW file is pslibrary's, regenerated with an added f projector that was set by agreement with VASP.", "Tb's filled 4f level can really lie above the anions' bands, and narrow the gap greatly.", "r²SCAN can choose the wrong magnetic order, or give one to a crystal that really has none."], "caution": "Some of these results are doubtful; see the notes after them.", "values": {"surface_energy_J_per_m2": 0.81, "ionisation_energy_eV": 6.9, "electron_affinity_eV": 4.87, "ionisation_energy_hse06_eV": 8.07, "electron_affinity_hse06_eV": 3.64, "gap_at_face_eV": 1.82, "filled_surface_states_above_valence_top_eV": 0.22, "tensile_surface_stress_averaged_over_directions_N_per_m": 0.2, "outer_atoms_move_out_from_slab_middle_A": {"O": -0.23}, "moment_within_spheres_of_topmost_atoms_μB": {"Cu": 0.68}, "their_moment_within_spheres_in_the_crystal_μB": {"Cu": 0.71}}, "structure": {"cell": {"a": 4.919, "b": 7.232, "c": 7.943, "alpha": 66.4, "beta": 87.1, "gamma": 77.28}, "sites": [["Tb", "2i", 0.0481, 0.7685, 0.4533], ["Cu", "1a", 0, 0, 0], ["Ge", "2i", 0.4208, 0.3829, 0.7961], ["Ge", "2i", 0.4608, 0.1677, 0.2218], ["O", "2i", 0.2192, 0.4214, 0.608], ["O", "2i", 0.2293, 0.0653, 0.3875], ["O", "2i", 0.2474, 1.0058, 0.7985], ["O", "2i", 0.2522, 0.7736, 0.1905], ["O", "2i", 0.2659, 0.3053, 0.0103], ["O", "2i", 0.4157, 0.6546, 0.7148]], "relaxed_in": "r²SCAN", "starting_structure": "a measured one from the Crystallography Open Database", "slab": {"atoms": 190, "thickness_A": 21.7, "surface_cell": {"a": 7.94, "b": 14.91, "gamma": 79.8}}}, "ground_state": {"method": "r²SCAN", "program": "our DFT code", "energy_above_hull_meV_per_atom": 21, "magnetic_order_without_4f_moments": "antiferromagnetic", "kind_of_order_is_decided_in_this_method": false}, "notes_on_the_results": {"notes": ["Relaxing forms new Ge–O bonds of 1.76 Å in place of severed ones.", "It moves O atoms by up to 1.1 Å, so the values are of a face that has rearranged, and may no longer end as it was cut.", "The gap at the face isn't converged with thickness: a thinner slab's is at most 1.41 eV.", "The cut breaks 3.4 Ge–O (1.74 Å) and 3.4 Tb–O (2.29 Å) bonds per nm², besides 3.4 Cu–O (2.83 Å) contacts, for the two new faces together.", "The remaining notes are on the crystal's structure and ground state.", "The magnetic order is undecided, since the lowest states are too close to rank with confidence.", "The gap depends on the order: in r²SCAN and on the same k-points, another state, with a net moment of 1.0 μB per formula unit, has a gap that is 0.10 eV narrower.", "Without a U, the gap in r²SCAN of a compound with moments on an open d shell can be several times too narrow."]}, "run_times": {"this_property": ["The learned potential PET-OMat, first guess at the structure, which DFT may not use (38 atoms): 15 s on 4 vCPUs (AMD EPYC).", "The learned potential PET-OMat, screening and relaxations of candidate slabs, 5 runs: from 11 s (at most 96 atoms) to 16 min (at most 200 atoms, 10 faces) on 16 vCPUs, summing to 30 min.", "Our DFT code, r²SCAN relaxation in a fixed cell, 8 runs (spin-polarised, cell with vacuum): from 79 s (76 atoms, 6 k-points, 6 steps) to 7.3 min (190 atoms, 6 k-points, 6 steps) on 16 vCPUs, summing to 32 min.", "Our DFT code, r²SCAN single point, 14 runs (spin-polarised): from 19 s (38 atoms, 36 k-points) to 4.8 min (190 atoms, 6 k-points, cell with vacuum) on 16 vCPUs, summing to 26 min.", "Our DFT code, r²SCAN single point with band energies, 5 runs (spin-polarised): from 18 s (38 atoms, 18 k-points, bands at 1 k-point) to 12 min (190 atoms, 6 k-points, bands at 17 k-points, cell with vacuum) on 16 vCPUs (AMD EPYC), summing to 34 min.", "Our DFT code, HSE06 single point with band energies (38 atoms, 18 k-points, bands at 3 k-points, spin-polarised): 22 min on 32 vCPUs (Intel Xeon).", "Our DFT code, HSE06 single point, 3 runs (spin-polarised, cell with vacuum): from 77 min (76 atoms, 4 k-points) to 3.6 h (114 atoms, 2 k-points) on 32 vCPUs (Intel Xeon), summing to 8.2 h.", "Together these used 307 vCPU-hours.", "These runs were for 4 cuts of its faces together."]}}